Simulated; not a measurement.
{"formula": "TiZn2", "space_group": "P6_3/mmc", "property": "magnetic ground state among collinear orders", "method": {"name": "r²SCAN", "program": "dft", "known_error": "On metals with no moment on V to Ni or in an f shell in our tests, it told rightly whether a magnet has a net moment or is an antiferromagnet in 4 of 7, gave moments to 7 of 18 that have no magnetic order, and made weak magnets' moments several times too large."}, "notes": ["The moments are spins alone, and a site's is that within a sphere whose radius is about 0.4 of its atom's shortest bond.", "r²SCAN can give a metal moments that are too large, or that the real one lacks, and can choose the wrong order."], "caution": "Some of these results are doubtful; see the notes after them.", "structure": {"cell": {"a": 5.021, "c": 8.109}, "sites": [["Ti", "4f", "1/3", "2/3", 0.0653], ["Zn", "2a", 0, 0, 0], ["Zn", "6h", 0.8287, 0.6574, 0.25]], "relaxed_in": "r²SCAN", "starting_structure": "a measured one from the Crystallography Open Database"}, "values": {"magnetic_order": "ferromagnetic", "kind_of_order_is_decided_in_this_method": true, "net_moment_μB_per_formula_unit": 1.38, "magnetisation_T": 0.36, "site_moments_μB": {"Ti": 1.09}, "spin_polarisation_at_fermi_level_percent": -5, "list_of_orders": [{"order": "parallel spins", "energy_meV_per_magnetic_atom": 0}, {"order": "spins opposed in none of the Ti–Ti pairs at 2.99 Å, 1/3 at 3.09 Å and 2/3 at 5.89 Å", "energy_meV_per_magnetic_atom": 57}, {"order": "spins opposed in none of the Ti–Ti pairs at 2.99 Å, 1/3 at 3.09 Å and all at 5.89 Å", "energy_meV_per_magnetic_atom": 58}, {"order": "spins opposed in all of the Ti–Ti pairs at 2.99 Å, none at 3.09 Å and none at 5.89 Å", "energy_meV_per_magnetic_atom": 90}]}, "ground_state": {"method": "r²SCAN", "program": "dft", "energy_above_hull_meV_per_atom": 0}, "notes_on_the_results": {"notes": ["By their coarse meshes of k-points, the list's energies can be several meV off.", "The polarisation is averaged over about 0.1 eV, and is negative since it favours the minority spin.", "This is the lowest state found from ten collinear starts. The list's distances and energies, per Ti, are from rougher runs with fewer k-points, on the structure relaxed from parallel spins. With the two compared states relaxed and with the full k-points, the best other state lies 51 meV per Ti higher. The list leaves out further states, from +110 up."]}}